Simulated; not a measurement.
{"formula": "VMn2Al5", "space_group": "I4/mmm", "property": "magnetic ground state among collinear orders", "method": {"name": "r²SCAN", "program": "dft", "known_error": "On metals of V to Ni other than oxides and halides in our tests, it told rightly whether a magnet has a net moment or is an antiferromagnet in 82 of 96, made strong magnets' net moments 14% too large on average, and gave moments to 13 of 22 that have no magnetic order. Its competing phases and elements may have used any of our builds. Put on one zero, their energies agreed within 0.13 meV per atom in nine of ten, but about one magnetic run in fifty ended in another state."}, "notes": ["The moments are spins alone, and a site's is that within a sphere whose radius is about 0.4 of its atom's shortest bond.", "A label such as Al1 counts that element's sites, in the structure's order.", "Moments that are too large can reverse the polarisation's sign, as they do in iron.", "In our tests r²SCAN made most magnetic metals' net moments too large, a few by over half. A weak moment can be several times too large, and even a large one may not be real."], "caution": "Some of these results are doubtful; see the notes after them.", "structure": {"cell": {"a": 3.847, "c": 15.172}, "sites": [["V", "2a", 0, 0, 0], ["Mn", "4e", 0, 0, 0.2463], ["Al", "2b", 0, 0, 0.5], ["Al", "8g", 0, 0.5, 0.1326]], "relaxed_in": "r²SCAN", "starting_structure": "a calculated one from the Alexandria database"}, "values": {"magnetic_order": "ferrimagnetic", "kind_of_order_is_decided_in_this_method": true, "net_moment_μB_per_formula_unit": 4.61, "magnetisation_T": 0.48, "site_moments_μB": {"V": -0.79, "Mn": 2.8, "Al1": 0.04, "Al2": -0.05}, "spin_polarisation_at_fermi_level_percent": -47, "list_of_orders": [{"order": "parallel spins on Mn with V opposed", "energy_meV_per_magnetic_atom": 0}, {"order": "spins opposed in none of the Mn–Mn pairs at 2.72 Å, all of the Mn–V pairs at 3.74 Å and half of the Mn–Mn pairs at 7.48 Å (0.8 μB on only half of the V)", "energy_meV_per_magnetic_atom": 12.0}, {"order": "spins opposed in none of the Mn–Mn pairs at 2.72 Å and all at 7.48 Å (no moment on V)", "energy_meV_per_magnetic_atom": 28}, {"order": "spins opposed in all of the Mn–Mn pairs at 2.72 Å, none of the Mn–V pairs at 3.74 Å and none of the Mn–Mn pairs at 7.48 Å (1.4 μB on V)", "energy_meV_per_magnetic_atom": 148}]}, "ground_state": {"method": "r²SCAN", "program": "dft", "energy_above_hull_meV_per_atom": 31}, "notes_on_the_results": {"notes": ["By their coarse meshes of k-points, the list's energies can be several meV off.", "The polarisation is averaged over about 0.1 eV, and is negative since it favours the minority spin.", "Spins are parallel out to 2.72 Å, and opposed in all of the Mn–V pairs at 3.74 Å and in none of the Mn–Mn pairs at 3.85 Å.", "This is the lowest state found from 13 collinear starts. The list's distances and energies, per V or Mn atom, are from rougher runs with fewer k-points, on the structure relaxed from parallel spins. With the full k-points, and relaxed only where that promised a gain, the best other state of short period whose large spins aren't parallel (spins opposed in none of the Mn–Mn pairs at 2.72 Å and all at 7.48 Å) lies 31 meV per V or Mn atom higher. An order that turns over less often, as with two layers up and two down, or unevenly, as with one spin in four, lies closer to parallel spins, at +14.1 meV per V or Mn atom with the full k-points, but isn't counted as the best other state. The list leaves out further states, from +68 up."]}}